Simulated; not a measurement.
{"formula": "PtIn10S10", "space_group": "Pbam", "property": "effective masses", "method": {"name": "r²SCAN+rVV10 without spin–orbit coupling or phonons, as the bare bands' conductivity masses, averaged over each edge's carriers at 300 K", "program": "The DFT code and BoltzTraP2 26.3.1"}, "notes": ["A carrier's mass is the harmonic mean over directions.", "The distance to the next band is the least at one k-point, among the states within 0.1 eV of the edge.", "Coordinates of k are in the reciprocal axes of the conventional cell."], "caution": "Some of these results are doubtful; see the notes after them.", "values": {"electron_mass_mₑ": 0.17, "electron_masses_by_direction_mₑ": {"along c": 0.082, "along b": 0.31, "along a": 0.44}, "electron_density_of_states_mass_mₑ": 0.2, "effective_density_of_conduction_states_at_300_K_per_cm3": 2.3e+18, "conduction_bottom_at": "zone-boundary point k = (0, 0, 0.5)", "distance_to_the_next_conduction_band_eV": 0.69, "hole_mass_mₑ": 1.1, "hole_masses_by_direction_mₑ": {"along c": 0.78, "along a": 1.3, "along b": 1.5}, "hole_density_of_states_mass_mₑ": 1.1, "effective_density_of_valence_states_at_300_K_per_cm3": 2.7e+19, "valence_top_at": "zone-boundary point k = (0, 0, 0.5)", "distance_to_the_next_valence_band_eV": 0.0}, "structure": {"cell": {"a": 11.43, "b": 11.96, "c": 7.361}, "sites": [["Pt", "2a", 0, 0, 0], ["In", "4f", 0, 0.5, 0.2681], ["In", "4g", 0.1666, 0.1517, 0], ["In", "4h", 0.1419, 0.2197, 0.5], ["In", "8i", 0.1248, 0.9061, 0.2503], ["S", "4g", 0.1107, 0.6093, 0], ["S", "4h", 0.0752, 0.7671, 0.5], ["S", "4h", 0.2213, 0.0331, 0.5], ["S", "8i", 0.1678, 0.3244, 0.2193]], "relaxed_in": "r²SCAN+rVV10", "starting_structure": "a calculated one from the Open Quantum Materials Database"}, "ground_state": {"method": "r²SCAN+rVV10", "program": "dft", "energy_above_hull_meV_per_atom": 28, "magnetic_order": "none"}, "notes_on_the_results": {"notes": ["The gap of these bands, 0.15 eV, is well under HSE06's with spin–orbit coupling, 0.33, so a light band's mass is probably too light.", "The remaining notes are on the crystal's structure and ground state.", "The ground state's band edges weren't searched for again with spin–orbit coupling, so its gap with that may be too wide.", "In r²SCAN+rVV10, a gap as narrow as this crystal's is often half the real one, or less."], "on_the_method": {"known_error": "These bands' gap is far from HSE06's, which our tests don't cover, and a light band's mass can then be off by a factor of two or more."}}, "run_times": {"this_property": ["r²SCAN+rVV10 single point with band energies, 6 runs (42 atoms, 24 k-points): from 27 s (bands at 16 k-points) to 5.5 min (bands at 320 k-points) on 16 vCPUs, summing to 13 min.", "BoltzTraP2, band interpolation and Boltzmann transport (42 atoms, 8 bands, 538 irreducible k-points): 7 s on 4 vCPUs (AMD EPYC).", "Together these used 3.4 vCPU-hours."]}}